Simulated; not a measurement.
{"formula": "Ca2(C2O4)Cl2·2H2O", "space_group": "C2/m", "property": "point defect", "of": {"defect": "O vacancy", "site": ["O", "4h", 0, 0.1895, 0.5]}, "method": {"name": "r²SCAN supercell at one k-point, searched from several starting structures in PBEsol, corrected for its size, and set against HSE06's band edges", "program": "VASP 6.6.1, with our DFT code for the band edges and the permittivity, and pydefect 0.10.1 for the correction", "known_error": "Seven anion vacancies' levels were 0.6 eV from measured ones on average; formation energies were 0.5 eV off for Schottky and Frenkel pairs, nearly all in halides, and a like calculation of neutral oxygen vacancies was 0.8 eV off."}, "notes": ["The remaining notes are on the crystal's structure and ground state.", "The gap in r²SCAN is typically 20 to 30% too narrow, by our tests."], "caution": "Some of these results are doubtful; see the notes after them.", "structure": {"cell": {"a": 9.779, "b": 7.346, "c": 6.931, "beta": 130.84}, "sites": [["Ca", "4i", 0.1364, 0, 0.8866], ["H", "8j", 0.0903, 0.2722, 0.5282], ["C", "4g", 0, 0.3942, 0], ["O", "4h", 0, 0.1895, 0.5], ["O", "8j", 0.1108, 0.3178, 0.9916], ["Cl", "4i", 0.2362, 0, 0.3784]], "relaxed_in": "r²SCAN", "starting_structure": "a measured one from the Crystallography Open Database"}, "values": {"host_band_gap_eV": 5.26, "stable_charges": [2, 0], "transition_levels": [{"charges": "+2/0", "above_valence_band_eV": 1.4, "below_conduction_band_eV": 3.86}], "formation_energy_with_fermi_level_at_valence_band_top_eV": {"+2": -1.14, "0": 1.65}, "formation_energy_with_fermi_level_in_mid_gap_eV": 1.65, "growth_for_these_energies": {"chemical_potentials_from_elements_at_0_K_eV": {"O": -2.05}, "in_equilibrium_with": ["elemental C", "solid CO₂ from the Materials Project", "solid CaCO₃ from the Materials Project", "solid CaCl₂·4H₂O from the Materials Project", "solid CaCl₂·2H₂O (structure by analogy)"]}}, "ground_state": {"method": "r²SCAN", "program": "our DFT code", "energy_above_hull_meV_per_atom": 2, "magnetic_order": "none"}, "notes_on_the_results": {"notes": ["Charges from +2 to −2 were calculated, in a supercell of 64 atoms whose images lie 9.8 Å apart. There, at one mean-value k-point, away from Γ, VASP relaxed 16 defect structures with PBEsol, and then, with r²SCAN, the best at each charge that the defect held. A relaxation stops, often at its first step in the second functional, once it is predicted to gain under 4 meV more in the first or 8 meV in the second, and that gain is counted. One that runs out of steps may have up to 50 meV left. The size correction (after Kumagai and Oba) uses a static permittivity of 5.9 to 6.7 by axis. Of two sites it is on the one that is lowest at a charge of 0, by 1.59 eV in PBEsol. Its other charges were started only there, and on another site its levels may differ.", "Aligned by the mean electrostatic potential, HSE06's valence-band top lies 0.71 eV below r²SCAN's, and its conduction-band bottom 0.50 eV above r²SCAN's, whose gap is 4.06 eV with the supercell's settings. Unless it is said below, a deep level stays put while those edges move, so its depth changes by that edge's shift.", "The level (+2/0) takes more than one electron at once (negative U), and there the charge +1 lies 1.12 eV higher.", "At a charge of 0, its 2 nearest H (at first 0.98 Å away) move about 0.55 Å inwards, and two H have formed a bond of 0.75 Å. At a charge of +2, one H atom nearby moves 1.7 Å away from the site, and then has 1 O at 1.02 Å, while one other H atom moves 1.3 Å away from the site, and 4 atoms have between them formed 1 H–O bond of 1.02 Å and 1 Cl–H bond of 1.46 Å.", "By these energies the crystal can't form from Cl₂, H₂ and O₂ at 1000 K and 1 bar (−1.20 eV for Cl, −0.71 eV for H and −1.10 eV for O), so, of the growths that its competing phases allow, the one that needs the least of those gases is taken, whether or not it is the best. These energies put the crystal 2 meV per atom above its competing phases of other formulas, which is within the functional's error, so it is taken as level with them, which narrows the chemical potentials' range or fixes them.", "With the Fermi level at the valence-band top, the formation energy is 1.38 eV at a charge of +1. By these runs that charge is never stable.", "With the Fermi level less than 0.57 eV above the valence-band top its energy is below zero, so it would form until it had pushed the Fermi level back.", "Only the nearest neighbours are listed, so longer bonds may be left out. HSE06 often makes so wide a gap too narrow, by a few tenths of an eV or, in the widest, by over 2 eV, so levels may lie further from one edge or both than is given, and one just inside the true gap may be missed. The edges' error also passes into the formation energies of charged states, and of those with a shallow or localised carrier."]}, "run_times": {"this_property": ["Our DFT code, r²SCAN single point (16 atoms, 45 k-points): 8 s on 4 vCPUs (AMD EPYC).", "Our DFT code, HSE06 single point with band energies (16 atoms, 3×3×3 k-mesh, bands at 5 k-points): 40 s on 16 vCPUs (AMD EPYC).", "Our DFT code, r²SCAN single point with band energies (16 atoms, 100 k-points, bands at 4 k-points): 12 s on 4 vCPUs (AMD EPYC).", "Our DFT code, r²SCAN DFPT Γ-point phonons, permittivity and Born charges with their ground state (16 atoms, 45 k-points, further k-points of its own for the field's response): 18 s on 16 vCPUs (AMD EPYC).", "pydefect, finite-size charge corrections, 13 runs: 2 s each on 4 vCPUs (Intel Xeon), summing to 26 s.", "Its runs, timed or not, include those on the perfect crystal, and any on an element, but not those behind its hull of competing phases."]}}